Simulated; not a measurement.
{"formula": "CrPa(AsO4)2", "space_group": "Cm", "property": "band gap", "method": {"name": "HSE06, without phonons or spin–orbit coupling", "program": "dft", "known_error": "We have no test on such magnets, and in our tests on four magnetic dioxides of actinides HSE06 missed the measured gap by 0.3 eV on average."}, "notes": ["The least direct gap is taken within one spin.", "HSE06's band edges were sought on its k-mesh, at points where the ground state's bands lie at or near their edges, and where its own levels pointed to a narrower gap. So a place that symmetry doesn't fix is usually taken from those bands, and is only rough.", "HSE06 can hold up moments and open a false gap in a compound that is really a metal, as many with one d electron or a mixed valence are.", "HSE06 with spin–orbit coupling isn't set up here for magnets.", "Spin–orbit coupling, which is left out, splits a partly filled f shell, and may change this gap markedly.", "Coordinates of k are in the reciprocal axes of the conventional cell.", "The remaining notes are on the crystal's structure and ground state.", "Few compounds of Pa have been made, so a missing competing phase is likelier than usual.", "A partly filled 5f shell has several states in r²SCAN, and a calculation can end in one that is up to 0.1 eV per atom above the lowest, with another gap and another ranking of the magnetic orders. An order of the 5f electrons can distort a crystal far more here than it really does: in our tests it strained a cubic one by 3.5%.", "r²SCAN+U can choose the wrong magnetic order, or give one to a crystal that really has none."], "caution": "The crystal's structure or ground state is in some doubt; see the notes after the results.", "structure": {"cell": {"a": 9.39, "b": 6.912, "c": 6.482, "beta": 131.15}, "sites": [["Cr", "2a", 0, 0, 0], ["Pa", "2a", 0.4873, 0, 0.6908], ["As", "2a", 0.4747, 0, 0.1793], ["As", "2a", 0.9778, 0, 0.4367], ["O", "2a", 0.1777, 0, 0.4874], ["O", "2a", 0.2813, 0, 0.1499], ["O", "2a", 0.6487, 0, 0.5233], ["O", "2a", 0.8156, 0, 0.0866], ["O", "4b", 0.4627, 0.3114, 0.5809], ["O", "4b", 0.4905, 0.1873, 0.0222]], "relaxed_in": "r²SCAN+U (U = 1 eV on Cr)", "starting_structure": "a calculated one from the Alexandria database"}, "values": {"band_gap_eV": 1.97, "gap_type": "between opposite spins", "valence_top_at": "zone-boundary point k = (1, 0, 0)", "conduction_bottom_at": "near k = (0.96, 0, −0.14)", "least_direct_gap_eV": 2.15, "least_direct_gap_at": "Γ", "band_gap_with_spin_orbit_eV": null, "sizes_of_the_largest_moments_within_atomic_spheres_μB": {"Cr": 3.29, "Pa": 0.8}}, "ground_state": {"method": "r²SCAN+U", "program": "dft", "energy_above_hull_meV_per_atom": 252, "band_gap_eV": 0.0, "band_gap_with_spin_orbit_eV": 0.0, "magnetic_order": "ferrimagnetic", "kind_of_order_is_decided_in_this_method": false}, "notes_on_the_results": {"notes": ["The valence top is in the minority spin, and the conduction bottom in the other.", "At their nearest, the two edges' k-points lie 0.21 Å⁻¹ apart.", "The structure was relaxed as a metal's, since r²SCAN+U leaves it no gap.", "The remaining notes are on the crystal's structure and ground state.", "The crystal's relaxation began in space group I-4m2 with 12 atoms in the primitive cell, and didn't keep that symmetry.", "The ground state's moments on protactinium are the spins alone, without the orbital moments that spin–orbit coupling brings. The real moments on protactinium, and their order, may be quite different, or they may vanish.", "The magnetic order is undecided, since the lowest states are too close to rank with confidence.", "The ground state's Fermi level lies about 0.2 eV above a gap of about 1.3 eV, with 1 electron between them for every 12 atoms. r²SCAN puts the filled 5f levels of protactinium too high and the empty ones too low, which can close a gap, and then makes its magnetic order unreliable.", "The crystal comes out as a metal with its U, which suits insulators: a U favours moments, and an order of charges or orbitals that would open a gap can be missed.", "Spin–orbit coupling takes the ground state's density of states at the Fermi level from 0.20 to 0.37 per eV per atom."]}, "run_times": {"this_property": ["HSE06 single point with band energies, 3 runs (12 atoms, 100 k-points, bands at 5 k-points, spin-polarised): 2.5 to 4.3 min each on 16 vCPUs, summing to 11 min.", "PBEsol+U single point, with its SCF unconverged (12 atoms, 16 k-points, spin-polarised): 2.1 min on 4 vCPUs (Intel Xeon).", "PBEsol+U single point, 2 runs (12 atoms, 16 k-points, spin-polarised): 16 to 81 s each on 4 vCPUs (Intel Xeon).", "PBEsol+U search for the lowest filling of the orbitals (12 atoms, 16 k-points, spin-polarised, light settings): 1.8 min on 4 vCPUs (Intel Xeon).", "Together these used 3.3 vCPU-hours."]}}